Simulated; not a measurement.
{"formula": "Sr3CeS7", "space_group": "Imm2", "property": "relaxed structure and formation energy", "method": {"name": "r²SCAN+rVV10", "program": "dft", "known_error": "On compounds with a large volume per atom in our tests, it missed measured formation enthalpies by 0.06 eV per atom and volumes by 1.7% on average. Its competing phases and elements may have used any of our builds. Put on one zero, their energies agreed within 0.13 meV per atom in nine of ten, but about one magnetic run in fifty ended in another state."}, "notes": ["A learned potential took the relaxation's first steps, and DFT finished it. No distortion of lower symmetry was looked for, except any that an order of spins or orbitals brings, so the crystal may be unstable against one.", "The hull is built from a list of measured and predicted phases of these elements, in the same method. Most of those were relaxed by a learned potential and then loosely by DFT, which in a few left the potential's cell as it was.", "A label such as Sr1 counts that element's sites, in the structure's order.", "The formation energy is relative to fcc Sr (ferromagnetic in r²SCAN+rVV10, unlike the real metal; the moments lower that metal by about 8 meV per Sr atom), fcc Ce and orthorhombic S₈.", "Our list of phases has no other structure of this formula, so none was compared.", "r²SCAN leaves the 4f electron of trivalent Ce at the Fermi level, which can make an insulator a metal. A partly filled 4f shell has several states in r²SCAN, and a calculation can end in one that is up to 0.1 eV per atom above the lowest.", "The gap in r²SCAN+rVV10 is typically 20 to 30% too narrow, by our tests."], "caution": "Some of these results are doubtful; see the notes after them.", "values": {"formation_energy_eV_per_atom": -1.923, "energy_above_hull_meV_per_atom": 3, "cohesive_energy_eV_per_atom": 4.81, "band_gap_eV": 1.12, "gap_is_direct": false, "least_direct_gap_eV": 1.13, "density_g_per_cm3": 3.79, "volume_Å3_per_atom": 24.97, "magnetic_order": "none", "dimensions_of_bonding": 3, "is_polar": true, "nearest_neighbours_Å": {"S–S": 2.08, "Ce–S": 2.74, "Sr–S": 3.03}, "neighbours": {"Sr1": "9 S at 3.04 to 3.07 Å", "Sr2": "9 S (7 at 3.03 to 3.21 and 2 at 3.75 Å)", "Ce": "8 S at 2.74 to 2.87 Å", "S1": "2 Ce at 2.77 Å and 3 Sr (2 at 3.03 and 1 at 3.04 Å)", "S2": "1 S at 2.09 Å, 1 Ce at 2.84 Å and 3 Sr (2 at 3.04 and 1 at 3.06 Å)", "S3": "1 Ce at 2.74 Å and 4 Sr (1 at 3.04, 2 at 3.05 and 1 at 3.07 Å)", "S4": "1 S at 2.08 Å, 1 Ce at 2.87 Å and 5 Sr (2 at 3.05, 1 at 3.21 and 2 at 3.75 Å)"}, "shortest_distances_of_other_pairs_Å": {"Sr–Sr": 3.97}, "lowest_mixture_of_other_formulas": [{"formula": "SrS", "space_group": "Fm-3m", "share_of_atoms": 0.545, "formation_energy_eV_per_atom": -2.489, "structure_is_from": "the Materials Project"}, {"formula": "CeS3", "space_group": "P2_1/m", "share_of_atoms": 0.364, "formation_energy_eV_per_atom": -1.565, "structure_is_by_analogy": true}, {"formula": "S", "share_of_atoms": 0.091}], "energy_above_that_mixture_meV_per_atom": 3}, "structure": {"cell": {"a": 5.426, "b": 11.505, "c": 8.799}, "sites": [["Sr", "2a", 0, 0, 0], ["Sr", "4d", 0, 0.261, 0.2952], ["Ce", "2b", 0, 0.5, 0.9084], ["S", "2a", 0, 0, 0.3452], ["S", "4c", 0.3076, 0, 0.709], ["S", "4d", 0, 0.2638, 0.9494], ["S", "4d", 0, 0.4095, 0.6042]], "relaxed_in": "r²SCAN+rVV10", "before_relaxation": {"source": "a calculated one, made by putting other elements into a structure from the Materials Project or the Crystallography Open Database and relaxing it with the learned potential PET-OMat", "space_group": "Imm2", "cell": {"a": 5.461, "b": 11.601, "c": 8.877}, "sites": [["Sr", "2a", 0, 0, 0], ["Sr", "4d", 0, 0.2608, 0.2933], ["Ce", "2b", 0, 0.5, 0.9084], ["S", "2a", 0, 0, 0.3435], ["S", "4c", 0.3086, 0, 0.7078], ["S", "4d", 0, 0.2644, 0.949], ["S", "4d", 0, 0.4104, 0.605]]}}, "notes_on_the_results": {"notes": ["Through its 9 S, Sr1 shares faces with 6 Sr and 2 Ce, edges with 2 Sr, and corners with 4 Sr and 4 Ce. Through its 9 S, Sr2 shares faces with 3 Sr and 3 Ce, edges with 7 Sr, and corners with 3 Sr and 1 Ce. Through its 8 S, Ce shares faces with 8 Sr, and corners with 6 Sr and 2 Ce.", "No moments survive from a start with parallel spins.", "The band gap is indirect, from a point near k = (0.5, 0, 0) to the zone-boundary point k = (0.5, 0.5, 0.5). The least direct gap lies at the zone-boundary point k = (0.5, 0, 0.5). Here k is in the reciprocal axes of the conventional cell.", "Its Ce comes out tetravalent, with no moment, which is doubtful in a compound without N, O, F or Cl: in our tests Ce was trivalent in all 30 such compounds that had a gap and a measured structure, though most of their formulas ask for that. So the real crystal, if it exists, may have moments on Ce, and then a narrower gap or none, whatever the method's usual error."]}, "run_times": {"relaxation_and_ground_state": ["r²SCAN+rVV10 single point, 2 runs (11 atoms): 18 s (192 k-points) and 25 s (45 k-points, spin-polarised) on 4 vCPUs (Intel Xeon).", "r²SCAN+rVV10 relaxation (11 atoms, 45 k-points, 6 steps): 16 s on 4 vCPUs (AMD EPYC).", "r²SCAN+rVV10 single point with band energies, 2 runs (11 atoms, 45 k-points): 7 s (bands at 43 k-points) and 10 s (bands at 56 k-points) on 16 vCPUs (Intel Xeon).", "Together these used 8.5 vCPU-minutes."]}}